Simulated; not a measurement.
{"material": "amorphous SiO₂/largely crystalline HfO₂ with an oxide layer of Gd, at 10.9×10¹⁴ cations/cm²", "family": "thinner and thicker dipole layers between amorphous silica and largely crystalline hafnia", "design": {"dopant": "Gd", "codopant": null, "share": 50, "cations": 12}, "added_cations_1e14_per_cm2": {"Gd": 10.88}, "method": "Learned potentials made this structure. NEP89 quenched the two films, and PET-MAD relaxed them, and then, with every mass set to 25 u, melted the middle of the stack at 5000 K, held it at 3200 K for 4.5 ps, cooled it to 1400 K in 9 ps and then to 100 K, and relaxed it. r²SCAN in VASP at 420 eV (PAW, Γ point, dipole correction) then relaxed it for up to 12 steps, towards 0.12 eV/Å. Atoms tagged 0 stayed where the potentials put them, and those tagged 2 moved as one body. A threshold shift is the vacuum step of a blank, which is the same stack with a layer of HfO₂, less this stack's. The learned potential is poor for open 4f shells, so it melted Y in place of Gd, and only the DFT relaxation tells the two apart. There Gd is trivalent, with its 4f electrons held in the core, so their levels are left out of the gap. Our DFT code has no PAW file of Eu, Gd or Yb with 4f in the core, so VASP calculated these cells. The undoped ones are our DFT code's. The blank's layer has as many cations as this one. What HSE06 adds to the blank is taken from a blank with eight. No cell was tested for whether bonds still join the silica to the hafnia.", "check_against_measurements": "At this dose the method failed its check. With La, Al and Y, mean shifts from the blank were 0.37 V off, where predicting no shift gives 0.29, though the three came out in the measured order. From the stack with no layer, which wasn't the check's zero, they were 0.20 V off. The measured values were interpolated or scaled from other doses, and the other elements and quantities are unchecked at this one. Measured with Gd alone, in other stacks: about −0.35 V from a cap of unknown dose, though +0.11 V without the gate's silicon overlayer (Caraveo-Frescas et al., Applied Physics Letters, 2012).", "limits": "There is no silicon channel, gate metal or fixed charge, and the layer was put at the interface by hand. The potentials have no explicit long-range electrostatics. PET-MAD's energies favour large dipoles more than r²SCAN's do, so it probably exaggerates differences between layers. The slab's free faces can set its gap. The melt's height is fixed by an assumed volume for each oxide, which the added thickness mostly repeats.", "note": "This is one small glass. Its step scatters from glass to glass by 0.6 to 1.2 V, depending on the layer, so only the mean of many is a prediction. A state's shares are of its weight inside VASP's PAW spheres, and another division would give other shares.", "zero_of_the_shifts": "The blank only adds HfO₂ to HfO₂, which should shift nothing, yet its vacuum step lies 0.41 ± 0.05 V from that of the stack with no layer, for an unknown cause. So the zero of these shifts is unsure by about that much, and those from the blank were mostly more negative than the measured ones.", "threshold_shift_of_all_cells_V": {"mean": -0.701, "standard_error": 0.078, "cells": 128, "mean_from_the_stack_with_no_layer": -0.291}, "r2SCAN": {"vacuum_step_hafnia_less_silica_eV": -0.931, "slab_gap_eV": 4.121, "highest_filled_state_shares": {"O": 0.9, "Si": 0.0, "Hf": 0.03, "Gd": 0.06}, "lowest_empty_state_shares": {"O": 0.14, "Si": 0.0, "Hf": 0.86, "Gd": 0.0}, "threshold_shift_V": -0.985, "largest_force_left_eV_per_angstrom": 0.22, "dopants": {"Gd": {"effective_coordination_number": 5.26, "oxygen_bond_angstrom": 2.28, "share_of_its_oxygens_on_Si": 0.49, "share_of_its_oxygens_on_Hf": 0.49}}, "Si_O_Si_bridges": 39, "oxygens_on_one_Si": 18, "O_O_bonds": 0}, "structure_from_the_learned_potentials": {"cell_angstrom": [10.5, 10.5, 31.0], "elements": "O Si Si Si O O O Si O O O Si Si O Si O Si Si Si O Si O O Si O O O Si Si O O O O O Si O O Si O O Si O O O O Si O O Si O O O O Si O Si O O O Si Si O O Si O O O O O O O O O O O O O O O Hf O O O Hf O O O Hf O O Hf O Hf O O O O Hf O O O Hf O O Hf O O Hf Hf Hf O O O Hf O Hf O O O O O Hf Hf Hf Hf O O O Hf Hf O O Hf O O O Hf Hf Hf O Hf O O O O Gd Gd O O Gd O Gd O Gd Gd O O Gd O Gd O Gd O O O O Gd Gd O O O O O Gd", "tags": "001111000001101110010001101001100011101001111100110101001111100011011110122121111112121212212111211222211221211221212212121221111222122211212221111111111111111111111111111111", "positions_angstrom": [[3.377, 3.662, 6.156], [4.443, 4.417, 7.14], [7.28, 6.72, 9.214], [5.233, 10.494, 15.571], [9.485, 6.365, 11.342], [7.79, 6.241, 13.318], [4.053, 10.207, 8.604], [3.452, 9.07, 7.601], [10.32, 10.194, 5.969], [0.429, 7.787, 7.252], [9.6, 4.135, 7.467], [4.17, 9.762, 12.989], [4.89, 0.126, 9.983], [0.727, 4.237, 5.512], [5.646, 4.218, 15.022], [4.904, 1.807, 10.022], [9.511, 7.789, 10.557], [1.226, 7.245, 8.601], [0.24, 4.218, 8.586], [2.863, 3.43, 13.515], [5.361, 7.169, 7.084], [0.87, 9.965, 8.424], [9.397, 2.346, 5.478], [9.607, 8.165, 15.082], [0.704, 1.18, 10.35], [4.699, 8.564, 6.697], [7.712, 0.892, 11.815], [9.644, 3.925, 5.88], [10.428, 0.563, 9.099], [0.086, 8.292, 13.817], [8.964, 0.073, 9.554], [4.219, 6.012, 7.017], [7.773, 5.666, 8.111], [6.551, 6.678, 6.092], [0.914, 2.681, 10.899], [5.186, 0.191, 13.918], [10.415, 3.652, 10.047], [0.819, 9.331, 6.924], [6.638, 3.119, 14.377], [2.749, 7.837, 8.439], [1.814, 3.294, 6.358], [8.705, 8.932, 11.431], [10.195, 9.221, 16.236], [4.59, 8.199, 13.084], [4.855, 5.108, 13.798], [3.669, 4.61, 12.726], [6.019, 4.172, 6.747], [0.948, 5.666, 8.697], [7.926, 10.234, 10.746], [6.417, 10.046, 10.024], [9.992, 1.498, 7.846], [7.979, 8.438, 15.132], [1.41, 1.772, 5.948], [3.99, 3.182, 10.079], [2.364, 9.515, 6.473], [7.235, 5.285, 6.602], [2.746, 5.837, 12.381], [2.462, 3.021, 10.531], [0.545, 7.893, 9.99], [1.28, 3.064, 13.919], [8.095, 5.658, 11.844], [4.112, 3.984, 8.664], [5.928, 7.349, 8.612], [10.37, 1.303, 6.264], [6.994, 6.094, 10.684], [0.589, 2.795, 12.451], [1.483, 3.366, 7.956], [9.817, 6.675, 15.777], [4.188, 10.265, 11.415], [6.609, 5.385, 15.622], [4.609, 3.91, 11.469], [8.346, 4.826, 5.485], [10.481, 4.284, 19.502], [3.42, 5.416, 23.704], [10.419, 0.165, 23.701], [8.718, 1.579, 21.838], [6.919, 7.944, 23.514], [1.654, 5.965, 17.902], [5.258, 4.013, 21.109], [3.425, 7.838, 21.453], [5.113, 6.746, 22.006], [10.378, 1.728, 19.749], [8.464, 0.496, 18.098], [10.42, 3.942, 25.09], [4.906, 9.195, 21.288], [8.668, 2.649, 25.461], [6.94, 1.669, 19.863], [1.669, 1.279, 23.984], [5.154, 1.518, 21.845], [5.169, 7.901, 25.469], [3.42, 3.941, 25.086], [8.626, 7.079, 21.641], [5.171, 1.278, 23.984], [2.683, 9.828, 13.644], [1.685, 6.656, 21.862], [5.249, 3.066, 18.206], [3.418, 2.69, 23.5], [8.736, 0.455, 20.075], [3.475, 6.747, 19.791], [1.673, 5.089, 25.52], [3.419, 0.163, 23.698], [8.669, 6.534, 24.001], [1.669, 2.648, 25.454], [3.66, 1.277, 19.611], [1.774, 5.438, 19.892], [8.67, 10.345, 25.518], [10.42, 5.418, 23.708], [6.676, 7.883, 21.394], [10.418, 9.198, 25.096], [3.539, 2.247, 17.496], [1.704, 4.052, 21.492], [5.17, 2.647, 25.456], [10.412, 2.694, 23.503], [8.538, 5.837, 19.731], [5.17, 5.088, 25.519], [0.14, 8.05, 21.414], [10.41, 7.945, 23.515], [8.667, 7.902, 25.476], [4.426, 3.58, 15.864], [6.918, 2.692, 23.501], [1.892, 9.134, 21.271], [8.669, 1.282, 23.986], [6.981, 3.053, 21.38], [5.172, 6.53, 23.997], [6.921, 3.941, 25.089], [6.576, 6.534, 19.927], [3.839, 0.587, 16.223], [4.546, 5.93, 17.51], [5.425, 0.219, 20.122], [3.42, 9.197, 25.093], [6.922, 5.417, 23.706], [1.671, 10.344, 25.515], [10.444, 3.058, 21.319], [5.168, 10.344, 25.516], [1.667, 7.902, 25.468], [8.671, 5.09, 25.522], [5.219, 4.928, 19.143], [3.412, 2.774, 21.261], [6.92, 9.196, 25.095], [1.737, 1.542, 21.733], [1.67, 6.531, 23.998], [6.92, 0.164, 23.701], [3.417, 7.942, 23.512], [8.66, 4.198, 21.41], [1.143, 1.762, 14.85], [3.859, 8.02, 17.659], [0.209, 2.848, 17.74], [0.089, 6.782, 19.892], [8.554, 7.314, 18.314], [1.629, 10.396, 15.738], [2.677, 7.438, 15.59], [6.639, 2.602, 12.298], [0.62, 4.369, 14.627], [7.245, 2.394, 17.59], [7.432, 9.207, 17.268], [1.66, 1.136, 17.667], [1.985, 8.998, 18.144], [2.792, 5.278, 16.157], [8.927, 3.413, 16.648], [0.243, 7.597, 17.751], [3.257, 3.998, 19.527], [6.181, 7.286, 14.369], [7.306, 4.296, 19.103], [8.526, 7.735, 9.258], [6.487, 0.687, 16.292], [8.117, 4.065, 11.994], [1.601, 0.158, 19.674], [8.892, 4.85, 14.998], [2.126, 3.506, 17.096], [10.107, 9.51, 20.15], [5.434, 9.504, 18.521], [5.382, 8.868, 15.91], [7.296, 9.636, 20.588], [2.147, 7.643, 13.5]]}, "structure_after_r2SCAN": {"cell_angstrom": [10.5, 10.5, 31.0], "elements": "O Si Si Si O O O Si O O O Si Si O Si O Si Si Si O Si O O Si O O O Si Si O O O O O Si O O Si O O Si O O O O Si O O Si O O O O Si O Si O O O Si Si O O Si O O O O O O O O O O O O O O O Hf O O O Hf O O O Hf O O Hf O Hf O O O O Hf O O O Hf O O Hf O O Hf Hf Hf O O O Hf O Hf O O O O O Hf Hf Hf Hf O O O Hf Hf O O Hf O O O Hf Hf Hf O Hf O O O O Gd Gd O O Gd O Gd O Gd Gd O O Gd O Gd O Gd O O O O Gd Gd O O O O O Gd", "tags": "001111000001101110010001101001100011101001111100110101001111100011011110122121111112121212212111211222211221211221212212121221111222122211212221111111111111111111111111111111", "positions_angstrom": [[3.377, 3.662, 6.156], [4.443, 4.417, 7.14], [7.293, 6.749, 9.182], [5.45, 10.558, 15.366], [9.508, 6.226, 11.142], [7.925, 6.096, 13.154], [4.053, 10.207, 8.604], [3.452, 9.07, 7.601], [10.32, 10.194, 5.969], [0.429, 7.787, 7.252], [9.6, 4.135, 7.467], [4.27, 9.858, 12.854], [4.948, 0.151, 9.906], [0.727, 4.237, 5.512], [5.88, 4.314, 14.922], [5.008, 1.817, 9.905], [9.524, 7.729, 10.516], [1.226, 7.245, 8.601], [0.24, 4.218, 8.586], [3.007, 3.438, 13.471], [5.361, 7.169, 7.084], [0.87, 9.965, 8.424], [9.397, 2.346, 5.478], [9.762, 8.233, 14.756], [0.702, 1.17, 10.357], [4.699, 8.564, 6.697], [7.755, 0.767, 11.859], [9.644, 3.925, 5.88], [10.428, 0.563, 9.099], [0.142, 8.288, 13.42], [8.99, 0.034, 9.569], [4.219, 6.012, 7.017], [7.773, 5.666, 8.111], [6.551, 6.678, 6.092], [0.975, 2.666, 10.882], [5.324, 0.319, 13.712], [10.466, 3.636, 10.047], [0.819, 9.331, 6.924], [6.96, 3.248, 14.348], [2.749, 7.837, 8.439], [1.814, 3.294, 6.358], [8.658, 8.817, 11.403], [10.368, 9.282, 15.898], [4.704, 8.301, 12.868], [5.03, 5.108, 13.665], [3.811, 4.598, 12.644], [6.019, 4.172, 6.747], [0.948, 5.666, 8.697], [7.943, 10.162, 10.738], [6.449, 10.023, 9.981], [9.992, 1.498, 7.846], [8.14, 8.501, 14.819], [1.41, 1.772, 5.948], [4.048, 3.146, 10.042], [2.364, 9.515, 6.473], [7.235, 5.285, 6.602], [2.893, 5.821, 12.287], [2.533, 2.937, 10.508], [0.567, 7.894, 9.994], [1.42, 3.1, 13.882], [8.12, 5.521, 11.666], [4.112, 3.984, 8.664], [5.928, 7.349, 8.612], [10.37, 1.303, 6.264], [6.984, 6.123, 10.639], [0.686, 2.831, 12.438], [1.483, 3.366, 7.956], [10.001, 6.768, 15.486], [4.189, 10.377, 11.31], [6.761, 5.544, 15.498], [4.693, 3.859, 11.409], [8.346, 4.826, 5.485], [10.697, 4.343, 19.238], [3.667, 5.462, 23.389], [10.666, 0.212, 23.386], [8.942, 1.638, 21.537], [7.165, 7.99, 23.199], [1.901, 6.016, 17.644], [5.472, 4.043, 20.873], [3.677, 7.842, 21.168], [5.364, 6.778, 21.699], [10.591, 1.781, 19.486], [8.739, 0.516, 17.823], [10.666, 3.988, 24.775], [5.136, 9.2, 20.954], [8.915, 2.695, 25.146], [7.186, 1.686, 19.571], [1.916, 1.325, 23.669], [5.403, 1.542, 21.556], [5.415, 7.947, 25.154], [3.667, 3.987, 24.772], [8.861, 7.114, 21.329], [5.418, 1.324, 23.669], [2.812, 9.922, 13.548], [1.936, 6.672, 21.565], [5.514, 3.155, 18.004], [3.665, 2.736, 23.185], [8.968, 0.501, 19.8], [3.719, 6.753, 19.513], [1.92, 5.135, 25.206], [3.666, 0.209, 23.383], [8.916, 6.58, 23.686], [1.915, 2.694, 25.139], [3.94, 1.354, 19.373], [1.997, 5.463, 19.618], [8.916, 10.391, 25.203], [10.667, 5.464, 23.393], [6.911, 7.922, 21.087], [10.665, 9.244, 24.781], [3.793, 2.35, 17.335], [1.937, 4.074, 21.196], [5.416, 2.694, 25.141], [10.659, 2.74, 23.188], [8.792, 5.872, 19.491], [5.417, 5.134, 25.204], [0.386, 8.07, 21.12], [10.657, 7.991, 23.2], [8.913, 7.948, 25.161], [4.676, 3.572, 15.686], [7.165, 2.738, 23.186], [2.141, 9.11, 20.959], [8.916, 1.328, 23.671], [7.25, 3.135, 21.032], [5.418, 6.576, 23.682], [7.168, 3.987, 24.774], [6.808, 6.596, 19.616], [4.115, 0.685, 16.069], [4.735, 5.927, 17.271], [5.679, 0.265, 19.865], [3.666, 9.243, 24.778], [7.168, 5.463, 23.391], [1.917, 10.39, 25.2], [10.67, 3.112, 21.047], [5.415, 10.39, 25.2], [1.913, 7.948, 25.153], [8.918, 5.136, 25.207], [5.431, 4.992, 18.921], [3.678, 2.823, 20.995], [7.166, 9.242, 24.78], [1.988, 1.576, 21.463], [1.916, 6.577, 23.683], [7.167, 0.21, 23.386], [3.664, 7.988, 23.197], [8.944, 4.264, 21.207], [1.216, 1.848, 14.856], [4.087, 8.051, 17.402], [0.447, 2.871, 17.439], [0.334, 6.815, 19.612], [8.793, 7.284, 18.049], [1.874, 10.406, 15.661], [2.78, 7.532, 15.354], [6.661, 2.474, 12.322], [0.835, 4.447, 14.567], [7.463, 2.394, 17.294], [7.681, 9.209, 17.026], [1.969, 1.218, 17.492], [2.194, 9.101, 17.8], [2.984, 5.312, 15.853], [9.101, 3.554, 16.504], [0.475, 7.632, 17.439], [3.502, 4.036, 19.27], [6.354, 7.352, 14.089], [7.525, 4.283, 19.065], [8.559, 7.744, 9.191], [6.778, 0.689, 15.984], [8.068, 3.93, 11.689], [1.833, 0.229, 19.474], [9.061, 4.906, 14.82], [2.382, 3.584, 16.908], [10.32, 9.556, 19.935], [5.676, 9.586, 18.243], [5.542, 8.927, 15.638], [7.531, 9.673, 20.292], [2.242, 7.715, 13.253]]}, "run_times": ["melt and quench of 2 cells with the learned potential PET-MAD, 64 runs (174 atoms): 2,160 to 6,438 s each on 4 vCPUs (AMD EPYC, Intel Xeon).", "r²SCAN relaxation in VASP, 128 runs (174 atoms): 1,332 to 7,507 s each on 16 vCPUs (AMD EPYC, Intel Xeon).", "HSE06 single point in VASP, 4 runs (174 atoms): 1,498 to 1,744 s each on 16 vCPUs (AMD EPYC)."]}